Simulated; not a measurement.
{"formula": "Ba2CuGa2", "space_group": "C2/m", "property": "optical response and colour of a metal", "method": {"name": "r²SCAN", "program": "dft", "known_error": "In our tests on 21 metals, its reflectance near 633 nm missed the measured one by 4 percentage points in the median, but by 19 to 28 in copper, TiN and AuAl₂, and in an earlier test by 38 in VN."}, "notes": ["The spectrum is that of independent particles, without local fields or spin–orbit coupling. The free electrons' damping isn't calculated, but taken as 0.1 eV. The transitions between bands are smeared by 0.1 eV, and their lifetimes, which would smooth peaks and dips, are left out.", "A reflectance is a flat surface's at normal incidence, and the colour is that of its mirror reflection in daylight. They and ε are means over polarisations. The film is free-standing and has that mean ε, and the sunlight is AM1.5G. The sphere is far smaller than the wavelength, and a value for a range is a mean over photon energy. The dip is the lowest clear local minimum from 390 to 750 nm, and its place is only rough.", "r²SCAN puts the filled d bands of Cu too high, so any transitions from them begin too low, in a true metal by some tenths of an eV.", "The lowest plasmon is taken as the first energy at which ε₁ rises through zero with an ε₂ under 2, or under 5 if that zero is sharp. The strongest peak of energy loss can lie far higher. Over 8 eV ε₁ often grazes zero, so the plasmon can be many eV wide, and another zero could have counted. Its energy hasn't been tested against measurement."], "values": {"unscreened_plasma_energy_of_free_electrons_eV": 2.51, "least_unscreened_plasma_energy_over_polarisations_eV": 2.32, "polarisation_of_plasmon_and_onset": "in the direction in which the crystal conducts best", "lowest_plasmon_eV": 10.05, "interband_onset_eV": null, "reflectance_percent": {"450 nm": 46, "550 nm": 47, "633 nm": 47, "650 nm": 48}, "permittivity_at_633_nm": {"ε1": 1.1, "ε2": 13}, "dip_in_reflectance": {"wavelength_nm": 570, "reflectance_percent": 45}, "interband_ε2": {"0.5 eV": 60, "0.75 eV": 37, "1 eV": 27, "1.25 eV": 21, "1.5 eV": 17, "2 eV": 13, "3 eV": 12, "5 eV": 4.7}, "colour_CIELAB": {"L*": 74, "a*": -3, "b*": 1, "C*": 3}, "sunlight_absorbed_by_an_opaque_piece_percent": 46, "daylight_through_a_10_nm_film_percent": 31, "width_of_hyperbolic_range_eV": 0.0, "absorption_of_a_small_sphere_in_water_um2_per_um3": {"400 to 700 nm": 19, "700 to 1350 nm": 7.0}, "mean_interband_ε2_from_800_to_2500_nm": 30}, "structure": {"cell": {"a": 10.934, "b": 5.182, "c": 10.994, "beta": 115.54}, "sites": [["Ba", "4i", 0.0908, 0, 0.3694], ["Ba", "4i", 0.3177, 0, 0.8279], ["Cu", "4i", 0.3524, 0, 0.1414], ["Ga", "4i", 0.0995, 0, 0.9633], ["Ga", "4i", 0.4057, 0, 0.3865]], "relaxed_in": "r²SCAN", "starting_structure": "a calculated one from the Alexandria database"}, "ground_state": {"method": "r²SCAN", "program": "dft", "energy_above_hull_meV_per_atom": 111, "magnetic_order": "none"}, "notes_on_the_results": {"notes": ["The free electrons' plasma energy is 2.51 eV (2.8 nearly perpendicular to the bc plane, 2.4 along b and 2.3 at 6° from c). The plasmon is given for light polarised in the direction in which the crystal conducts best. That polarisation's ε₁ first rises through zero at 2.03 eV, but with an ε₂ of 12 that is too damped to count as a plasmon. The lowest zero that is sharp, or has little loss, is the plasmon at 10.05 eV.", "For light polarised in the direction in which the crystal conducts best, the ε₂ of the transitions between bands is already over 1 at 0.3 eV, the lowest energy that is looked at, so no onset is given. A clear window, in which it stays under 1 just above the plasmon, is looked for only where the plasmon lies under 5 eV.", "At 633 nm, by axis, ε is −3.5 + 10i at 57° from a, 3.3 + 16i at 32° from c and 3.6 + 13i along b. Depending on the polarisation, the reflectance runs from 43 to 51%, a contrast of 8 points.", "The absorption of a small sphere of it in water has no strong, clear peak between 0.5 and 5 eV, but rises to 107 μm² per μm³ by 5 eV. The sphere's plasmon needs ε₁ near −3.5 and a small ε₂.", "From 0.91 eV to 2.42 eV, ε₁ is negative for one polarisation and positive for another, and that is the widest of several such stretches. But to count as hyperbolic it has to be larger in size than ε₂ in both, and no such range is 0.05 eV wide. Within that stretch it comes nearest at 1.72 eV, where ε is −11 + 14i at 56° from a and 5.2 + 16i at 31° from c."]}, "run_times": {"this_property": ["r²SCAN single point with independent-particle optics (10 atoms, 240 k-points, 120-point k-mesh for the optics, 163 bands, k·p interpolation between the k-points): 47 s on 16 vCPUs (AMD EPYC)."]}}